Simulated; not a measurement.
{"formula": "Fe7Ti3O15", "space_group": "Cc", "property": "electric field gradients and quadrupole couplings", "method": {"name": "r²SCAN+U (U = 2.5 eV on Fe and 1.4 eV on Ti)", "program": "dft", "known_error": "In our tests on 74 crystals, none a known magnet or with a U, 83 quadrupole couplings lay typically 10% from the measured ones, but small ones can be far off, and in four salts with nearly degenerate d orbitals Fe's Mössbauer splittings were mostly 1.6 to 3 times too large."}, "notes": ["The gradients are for atoms at rest. Vzz is the tensor's principal value of largest size. A coupling is the size of eQVzz/h, for the isotope's tabulated quadrupole moment Q (Stone, IAEA, INDC(NDS)-0833, 2021). A site's number counts its element's sites in the structure's order.", "The gradients are those of the magnetic state, whose order, uneven filling of the orbitals or slight distortion can give a site a gradient or an asymmetry that the structure's symmetry forbids. Where it makes a site's atoms differ, the largest is given. An NQR line leaves out the hyperfine field of that order, which would split it.", "The remaining notes are on the crystal's structure and ground state.", "In our tests on oxides, the gap in r²SCAN with a U missed measured ones by 0.5 eV on average, and was about as often too wide as too narrow.", "r²SCAN+U can choose the wrong magnetic order, or give one to a crystal that really has none."], "caution": "Some of these results are doubtful; see the notes after them.", "values": {"sites": {"Fe1": {"Vzz_1e21_V_per_m2": 14.7, "asymmetry": 0.23}, "Fe2": {"Vzz_1e21_V_per_m2": 2.84, "asymmetry": 0.65}, "Fe3": {"Vzz_1e21_V_per_m2": 2.06, "asymmetry": 0.93}, "Fe4": {"Vzz_1e21_V_per_m2": 3.58, "asymmetry": 0.14}, "Fe5": {"Vzz_1e21_V_per_m2": -3.34, "asymmetry": 0.82}, "Fe6": {"Vzz_1e21_V_per_m2": 16.5, "asymmetry": 0.24}, "Fe7": {"Vzz_1e21_V_per_m2": 15.6, "asymmetry": 0.17}, "Ti1": {"Vzz_1e21_V_per_m2": 1.86, "asymmetry": 0.42, "Vzz_axis": "at 41° to its shortest bond (to O)", "isotope": "49Ti", "quadrupole_coupling_size_MHz": 11.1, "highest_NQR_line_MHz": 2.34}, "Ti2": {"Vzz_1e21_V_per_m2": -2.15, "asymmetry": 0.9, "Vzz_axis": "at 42° to its shortest bond (to O)", "isotope": "49Ti", "quadrupole_coupling_size_MHz": 12.8, "highest_NQR_line_MHz": 2.51}, "Ti3": {"Vzz_1e21_V_per_m2": -3.05, "asymmetry": 0.42, "Vzz_axis": "towards a neighbouring O", "isotope": "49Ti", "quadrupole_coupling_size_MHz": 18.2, "highest_NQR_line_MHz": 3.83}, "O1": {"Vzz_1e21_V_per_m2": -3.23, "asymmetry": 0.5, "isotope": "17O", "quadrupole_coupling_size_MHz": 2.0, "highest_NQR_line_MHz": 0.574}, "O2": {"Vzz_1e21_V_per_m2": -3.05, "asymmetry": 0.61, "isotope": "17O", "quadrupole_coupling_size_MHz": 1.89, "highest_NQR_line_MHz": 0.533}, "O3": {"Vzz_1e21_V_per_m2": -3.04, "asymmetry": 0.64, "isotope": "17O", "quadrupole_coupling_size_MHz": 1.88, "highest_NQR_line_MHz": 0.529}, "O4": {"Vzz_1e21_V_per_m2": -3.23, "asymmetry": 0.76, "isotope": "17O", "quadrupole_coupling_size_MHz": 2.0, "highest_NQR_line_MHz": 0.551}, "O5": {"Vzz_1e21_V_per_m2": -3.45, "asymmetry": 0.7, "isotope": "17O", "quadrupole_coupling_size_MHz": 2.14, "highest_NQR_line_MHz": 0.593}, "O6": {"Vzz_1e21_V_per_m2": -2.93, "asymmetry": 0.61, "isotope": "17O", "quadrupole_coupling_size_MHz": 1.82, "highest_NQR_line_MHz": 0.513}, "O7": {"Vzz_1e21_V_per_m2": -3.75, "asymmetry": 0.24, "isotope": "17O", "quadrupole_coupling_size_MHz": 2.32, "highest_NQR_line_MHz": 0.689}, "O8": {"Vzz_1e21_V_per_m2": -3.67, "asymmetry": 0.42, "isotope": "17O", "quadrupole_coupling_size_MHz": 2.27, "highest_NQR_line_MHz": 0.66}, "O9": {"Vzz_1e21_V_per_m2": -3.66, "asymmetry": 0.34, "isotope": "17O", "quadrupole_coupling_size_MHz": 2.27, "highest_NQR_line_MHz": 0.666}, "O10": {"Vzz_1e21_V_per_m2": -3.51, "asymmetry": 0.43, "isotope": "17O", "quadrupole_coupling_size_MHz": 2.17, "highest_NQR_line_MHz": 0.63}, "O11": {"Vzz_1e21_V_per_m2": -3.3, "asymmetry": 0.36, "isotope": "17O", "quadrupole_coupling_size_MHz": 2.04, "highest_NQR_line_MHz": 0.598}, "O12": {"Vzz_1e21_V_per_m2": -3.05, "asymmetry": 0.46, "isotope": "17O", "quadrupole_coupling_size_MHz": 1.89, "highest_NQR_line_MHz": 0.545}, "O13": {"Vzz_1e21_V_per_m2": -1.83, "asymmetry": 0.22, "isotope": "17O", "quadrupole_coupling_size_MHz": 1.13, "highest_NQR_line_MHz": 0.337}, "O14": {"Vzz_1e21_V_per_m2": -2.5, "asymmetry": 0.5, "isotope": "17O", "quadrupole_coupling_size_MHz": 1.55, "highest_NQR_line_MHz": 0.445}, "O15": {"Vzz_1e21_V_per_m2": -3.17, "asymmetry": 0.65, "isotope": "17O", "quadrupole_coupling_size_MHz": 1.97, "highest_NQR_line_MHz": 0.551}}}, "structure": {"cell": {"a": 9.663, "b": 5.093, "c": 21.195, "beta": 94.5}, "sites": [["Fe", "4a", 0, 0.2354, 0], ["Fe", "4a", 0.0952, 0.2545, 0.4435], ["Fe", "4a", 0.1079, 0.2615, 0.3017], ["Fe", "4a", 0.1976, 0.239, 0.7427], ["Fe", "4a", 0.2008, 0.2495, 0.6005], ["Fe", "4a", 0.2974, 0.235, 0.9], ["Fe", "4a", 0.3989, 0.2498, 0.1991], ["Ti", "4a", 0.2948, 0.2453, 0.0378], ["Ti", "4a", 0.4003, 0.2661, 0.3421], ["Ti", "4a", 0.4938, 0.2408, 0.6447], ["O", "4a", 0.0228, 0.0894, 0.7856], ["O", "4a", 0.0544, 0.4365, 0.2184], ["O", "4a", 0.0769, 0.0789, 0.6596], ["O", "4a", 0.1178, 0.3978, 0.0887], ["O", "4a", 0.1567, 0.0649, 0.5212], ["O", "4a", 0.1762, 0.4047, 0.9658], ["O", "4a", 0.2223, 0.1239, 0.3827], ["O", "4a", 0.2534, 0.4472, 0.8163], ["O", "4a", 0.2822, 0.0986, 0.2624], ["O", "4a", 0.3192, 0.3729, 0.6808], ["O", "4a", 0.3496, 0.048, 0.1139], ["O", "4a", 0.3768, 0.4256, 0.5621], ["O", "4a", 0.4197, 0.1133, 0.9862], ["O", "4a", 0.4513, 0.4584, 0.4141], ["O", "4a", 0.4855, 0.0627, 0.8582]], "relaxed_in": "r²SCAN+U (U = 2.5 eV on Fe and 1.4 eV on Ti)", "starting_structure": "a calculated one from the Materials Project"}, "ground_state": {"method": "r²SCAN+U", "program": "dft", "energy_above_hull_meV_per_atom": 30, "magnetic_order": "antiferromagnetic"}, "notes_on_the_results": {"notes": ["Where the asymmetry is near 1, Vzz's sign and axis say little.", "The remaining notes are on the crystal's structure and ground state.", "The electrons with a U may settle in several states, and this is the lowest that a search found in this cell."]}, "run_times": {"this_property": ["r²SCAN+U single point with electric field gradients (50 atoms, 80 k-points, spin-polarised): 12 min on 16 vCPUs (Intel Xeon)."]}}